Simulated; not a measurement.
{"formula": "Ba2GaSn", "space_group": "P2_1/m", "property": "relaxed structure and formation energy", "method": {"name": "r²SCAN", "program": "dft", "known_error": "On alloys and other crystals with few anions or none in our tests, it missed measured formation enthalpies by 0.05 eV per atom and volumes by 1.5% on average. Its competing phases and elements may have used any of our builds. Put on one zero, their energies agreed within 0.13 meV per atom in nine of ten, but about one magnetic run in fifty ended in another state."}, "notes": ["A learned potential took the relaxation's first steps, and DFT finished it. No distortion of lower symmetry was looked for, except any that an order of spins or orbitals brings, so the crystal may be unstable against one.", "The values with spin–orbit coupling rest on a further run, with no atom moved and the spins started along c. All the others leave it out.", "The hull is built from a list of measured and predicted phases of these elements, in the same method. Most of those were relaxed by a learned potential and then loosely by DFT, which in a few left the potential's cell as it was.", "A label such as Ba1 counts that element's sites, in the structure's order.", "The formation energy is relative to bcc Ba, α-Ga and grey Sn.", "Our list of phases has no other structure of this formula, so none was compared.", "r²SCAN can choose the wrong magnetic order, or give one to a crystal that really has none."], "caution": "Some of these results are doubtful; see the notes after them.", "values": {"formation_energy_eV_per_atom": -0.675, "energy_above_hull_meV_per_atom": 45, "cohesive_energy_eV_per_atom": 3.22, "band_gap_eV": 0.13, "gap_is_direct": false, "least_direct_gap_eV": 0.19, "density_g_per_cm3": 5.05, "volume_Å3_per_atom": 38.04, "magnetic_order": "antiferromagnetic", "kind_of_order_is_decided_in_this_method": true, "net_moment_μB_per_formula_unit": 0.0, "formation_energy_with_spin_orbit_eV_per_atom": -0.677, "band_gap_with_spin_orbit_eV": 0.13, "dimensions_of_bonding": 3, "is_polar": false, "nearest_neighbours_Å": {"Ga–Sn": 2.86, "Ba–Ga": 3.53}, "neighbours": {"Ba1": "3 Ga (2 at 3.55 and 1 at 3.72 Å), 4 Sn (2 at 3.62, 1 at 3.66 and 1 at 3.77 Å) and 8 Ba at 4.24 to 4.61 Å", "Ba2": "4 Ga (2 at 3.53, 1 at 3.69 and 1 at 3.82 Å), 3 Sn (2 at 3.60 and 1 at 3.64 Å) and 8 Ba at 4.22 to 4.61 Å", "Ga": "2 Sn at 2.86 Å (107° apart) and 7 Ba at 3.53 to 3.82 Å", "Sn": "2 Ga at 2.86 Å (107° apart) and 7 Ba at 3.60 to 3.77 Å"}, "lowest_mixture_of_other_formulas": [{"formula": "Ba3Ga2Sn2", "space_group": "Immm", "share_of_atoms": 0.438, "formation_energy_eV_per_atom": -0.739, "structure_is_by_analogy": true}, {"formula": "Ba2Sn", "space_group": "Pnma", "share_of_atoms": 0.375, "formation_energy_eV_per_atom": -0.769, "structure_is_from": "the Materials Project"}, {"formula": "BaGa2", "space_group": "P6/mmm", "share_of_atoms": 0.188, "formation_energy_eV_per_atom": -0.577, "structure_is_from": "the Materials Project"}], "energy_above_that_mixture_meV_per_atom": 45}, "structure": {"cell": {"a": 6.914, "b": 4.609, "c": 10.033, "beta": 107.89}, "sites": [["Ba", "2e", 0.2026, 0.25, 0.425], ["Ba", "2e", 0.712, 0.25, 0.9365], ["Ga", "2e", 0.1537, 0.25, 0.7836], ["Sn", "2e", 0.6481, 0.25, 0.2832]], "relaxed_in": "r²SCAN", "before_relaxation": {"source": "a calculated one from the Alexandria database", "space_group": "P2_1/m", "cell": {"a": 6.971, "b": 4.632, "c": 10.069, "beta": 108.43}, "sites": [["Ba", "2e", 0.2035, 0.25, 0.4237], ["Ba", "2e", 0.7154, 0.25, 0.9375], ["Ga", "2e", 0.1562, 0.25, 0.7823], ["Sn", "2e", 0.6478, 0.25, 0.2833]]}}, "notes_on_the_results": {"notes": ["The band gap is indirect, from a point near k = (0.14, 0, −0.54) to the zone-boundary point k = (0, 0.5, 0). The least direct gap lies at a point near k = (0.11, 0, 0.44). Here k is in the reciprocal axes of the conventional cell.", "Spin–orbit coupling changes the gap by at most a third, and on average narrows the direct gaps by under a third of the least one, so the bands are taken not to be inverted by it.", "In r²SCAN, a gap as narrow as this crystal's is often half the real one, or less."]}, "run_times": {"relaxation_and_ground_state": ["The learned potential PET-MAD, first guess at the structure, which DFT may not use (8 atoms): 12 s on 4 vCPUs (AMD EPYC).", "r²SCAN single point, 2 runs (8 atoms): 13 s (36 k-points, spin-polarised) and 16 s (144 k-points, light settings) on 4 vCPUs (AMD EPYC).", "r²SCAN single point, 9 runs (spin-polarised, light settings): from 8 s (8 atoms, 144 k-points) to 15 s (16 atoms, 72 k-points) on 16 vCPUs (AMD EPYC), summing to 1.7 min.", "r²SCAN relaxation, 5 runs (8 atoms): from 17 s (140 k-points, 6 steps) to 39 s (288 k-points, spin-polarised, 5 steps) on 16 vCPUs (AMD EPYC), summing to 2.2 min.", "r²SCAN single point with band energies, 3 runs (8 atoms, 140 k-points, spin-polarised): from 18 s (bands at 10 k-points) to 33 s (bands at 150 k-points) on 16 vCPUs (AMD EPYC), summing to 78 s.", "r²SCAN single point with band energies (8 atoms, 36 k-points, bands at 14 k-points, spin-polarised): 20 s on 4 vCPUs (AMD EPYC).", "r²SCAN+SOC single point with band energies, 2 runs (8 atoms, 36 k-points): 25 s (bands at 14 k-points) and 26 s (with a search for the band edges over many further k-points) on 16 vCPUs (AMD EPYC).", "Together these used 1.7 vCPU-hours."]}}